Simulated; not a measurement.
{"formula": "La2RuAgN", "space_group": "P4/mmm", "property": "vacancy", "of": {"defect": "La vacancy", "charge": 0}, "method": {"name": "r²SCAN supercell, relaxed in a fixed cell", "program": "dft", "known_error": "In 25 pure metals the vacancy's energy was 0.3 eV from the measured one on average and up to 1.1 eV off; no alloy or metallic compound was checked, and of magnetic compounds only two oxides, whose O vacancies were 0.3 and 0.9 eV too high."}, "notes": ["It is in a supercell of 60 atoms that repeats every 10.6 Å.", "In the compound the chemical potential of La is at most its element's, and wherever it is lower, the vacancy costs less by as much."], "caution": "Some of these results are doubtful; see the notes after them.", "structure": {"cell": {"a": 5.293, "c": 3.844}, "sites": [["La", "2e", 0, 0.5, 0.5], ["Ru", "1a", 0, 0, 0], ["Ag", "1c", 0.5, 0.5, 0], ["N", "1b", 0, 0, 0.5]], "relaxed_in": "r²SCAN", "starting_structure": "a calculated one from the Alexandria database"}, "values": {"formation_energy_with_its_atom_put_in_its_element_eV": 2.96, "the_same_with_no_atom_moved_eV": 3.5, "element_as": "double hcp La (space group P6_3/mmc)", "change_of_net_moment_muB": 0.0}, "ground_state": {"method": "r²SCAN", "program": "dft", "energy_above_hull_meV_per_atom": 60, "magnetic_order": "none"}, "notes_on_the_results": {"notes": ["Relaxing moves the nearest atoms: 2 N by 0.08 Å outwards. The distances that shorten by 0.4 Å or more, to under 3.6 Å, are 4 Ag–Ru from 3.74 to 3.34 Å.", "One Ag lies 8.3 Å away, about as far as the supercell reaches, yet its bond to one Ru, which is 6.3 Å from the defect, goes from 3.74 to 3.91 Å. So the distortion may be that of the defect and its copies together, and a lone one's may differ. A learned potential (PET-OMat) gave DFT its first guess, and found no other low minimum by pushing the atoms around this vacancy. From the undistorted crystal, DFT reached the same energy."]}, "run_times": {"this_property": ["The learned potential PET-OMat, relaxations of a supercell with a vacancy (59 atoms, 1 defect position): 43 s on 16 vCPUs (AMD EPYC).", "r²SCAN relaxation in a fixed cell, 3 runs (3×3×3 k-mesh): from 98 s (59 atoms, 7 steps) to 2.2 min (60 atoms, 6 steps) on 16 vCPUs (Intel Xeon), summing to 5.7 min.", "r²SCAN single point, 6 runs (59 atoms): from 23 s (3×3×3 k-mesh) to 3.7 min (108 k-points) on 16 vCPUs, summing to 11 min.", "r²SCAN single point, 2 runs (5 atoms): 17 s (324 k-points) and 36 s (1,296 k-points) on 4 vCPUs (Intel Xeon).", "Together these used 4.6 vCPU-hours.", "Its runs, timed or not, include those on the perfect crystal, but not any shared ones behind its element's energy."]}}